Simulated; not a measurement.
{"formula": "HfZn2", "space_group": "P-62m", "property": "Bader charges", "method": {"name": "r²SCAN, with Bader's analysis of the density", "program": "our DFT code", "known_error": "In our tests on over 100 crystals, our DFT code's and VASP's mean charges of an element differed by 0.01 e in the median, and by about 0.3 e at most, in perchlorates, where our DFT code's match a calculation with all the electrons."}, "notes": ["Sites are numbered by element in the order of the structure's list, and are given only where an element's atoms differ by 0.05 e or more.", "A Bader charge is not an oxidation state: in a salt it's usually smaller, and in an alloy it also counts how the atoms share the space.", "Our own script averages the atoms' charges, and gives any maximum of the density on a bond between two like atoms of a non-metal or metalloid to those atoms.", "Electrons between the atoms, as in an electride, count as an atom's unless the density has a maximum there.", "The values leave out spin–orbit coupling."], "values": {"mean_charges_e": {"Hf": 1.4, "Zn": -0.7}, "charges_of_unlike_sites_e": {"Zn1": -0.62, "Zn2": -1.17, "Zn3": -0.42}, "mean_basin_volumes_Å3": {"Hf": 15.6, "Zn": 16.7}}, "structure": {"cell": {"a": 6.482, "c": 4.038}, "sites": [["Hf", "3f", 0.4366, 0, 0], ["Zn", "1a", 0, 0, 0], ["Zn", "2d", "1/3", "2/3", 0.5], ["Zn", "3g", 0.7592, 0, 0.5]], "relaxed_in": "r²SCAN", "starting_structure": "a calculated one from the Alexandria database"}, "ground_state": {"method": "r²SCAN", "program": "our DFT code", "energy_above_hull_meV_per_atom": 0, "magnetic_order": "none"}, "run_times": {"this_property": ["Our DFT code, r²SCAN single point with Bader charges (9 atoms, 768 k-points): 41 s on 4 vCPUs (AMD EPYC)."]}}